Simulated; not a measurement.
{"formula": "SiC", "space_group": "P3m1", "property": "effective masses", "method": {"name": "r²SCAN without spin–orbit coupling or phonons, as the bare bands' conductivity masses, averaged over each edge's carriers at 300 K", "program": "Our DFT code and BoltzTraP2 26.3.1", "known_error": "In our tests against HSE06 with spin–orbit coupling, r²SCAN's mean masses were 8% off for the electrons of 12 semiconductors and 13% off for the holes of nine, which were mostly too light."}, "notes": ["A carrier's mass is the harmonic mean over directions.", "The distance to the next band is the least at one k-point, among the states within 0.1 eV of the edge.", "Values are capped at 50 mₑ. A heavier mass is only rough, and the interpolation's noise can make it far too light.", "The remaining notes are on the crystal's structure and ground state.", "The gap in r²SCAN is typically 20 to 30% too narrow, by our tests."], "caution": "The crystal's structure or ground state is in some doubt; see the notes after the results.", "structure": {"cell": {"a": 3.078, "c": 45.335}, "sites": [["Si", "1a", 0, 0, 0], ["Si", "1a", 0, 0, 0.1111], ["Si", "1a", 0, 0, 0.2223], ["Si", "1a", 0, 0, 0.3334], ["Si", "1a", 0, 0, 0.4445], ["Si", "1a", 0, 0, 0.5556], ["Si", "1a", 0, 0, 0.6668], ["Si", "1a", 0, 0, 0.7779], ["Si", "1b", "1/3", "2/3", 0.0556], ["Si", "1b", "1/3", "2/3", 0.2778], ["Si", "1b", "1/3", "2/3", 0.5001], ["Si", "1b", "1/3", "2/3", 0.7224], ["Si", "1b", "1/3", "2/3", 0.889], ["Si", "1c", "2/3", "1/3", 0.1667], ["Si", "1c", "2/3", "1/3", 0.389], ["Si", "1c", "2/3", "1/3", 0.6112], ["Si", "1c", "2/3", "1/3", 0.8334], ["Si", "1c", "2/3", "1/3", 0.9445], ["C", "1a", 0, 0, 0.0417], ["C", "1a", 0, 0, 0.1528], ["C", "1a", 0, 0, 0.2639], ["C", "1a", 0, 0, 0.375], ["C", "1a", 0, 0, 0.4862], ["C", "1a", 0, 0, 0.5973], ["C", "1a", 0, 0, 0.7084], ["C", "1a", 0, 0, 0.8196], ["C", "1b", "1/3", "2/3", 0.0974], ["C", "1b", "1/3", "2/3", 0.3196], ["C", "1b", "1/3", "2/3", 0.5419], ["C", "1b", "1/3", "2/3", 0.7641], ["C", "1b", "1/3", "2/3", 0.9308], ["C", "1c", "2/3", "1/3", 0.2085], ["C", "1c", "2/3", "1/3", 0.4308], ["C", "1c", "2/3", "1/3", 0.653], ["C", "1c", "2/3", "1/3", 0.8751], ["C", "1c", "2/3", "1/3", 0.9862]], "relaxed_in": "r²SCAN", "starting_structure": "a calculated one from the Materials Project"}, "values": {"electron_mass_mₑ": 0.53, "electron_masses_by_direction_mₑ": {"in the ab plane": 0.35, "along c": "over 50"}, "electron_density_of_states_mass_mₑ": 1.0, "effective_density_of_conduction_states_at_300_K_per_cm3": 2.7e+19, "conduction_bottom_at": "M", "distance_to_the_next_conduction_band_eV": 0.1, "hole_mass_mₑ": 1.7, "hole_masses_by_direction_mₑ": {"in the ab plane": 1.2, "along c": 5.9}, "hole_density_of_states_mass_mₑ": 2.1, "effective_density_of_valence_states_at_300_K_per_cm3": 7.7e+19, "valence_top_at": "Γ", "distance_to_the_next_valence_band_eV": 0.0}, "measured": ["Measured on SiC (α, P63mc): electron mass 0.6 m_e (averaged effective mass).", "Measured on SiC (4H, P63mc): electron mass 0.42 m_e (in the basal plane, 298 K).", "Measured on SiC (α, wurtzite, P63mc): electron mass 0.6 m_e.", "Measured on SiC (6H, P63mc): electron mass 0.42 m_e (in the basal plane).", "Measured on SiC (phase not stated): electron mass 0.6 m_e.", "Measured on SiC (6H, P63mc): hole mass 1 m_e (p-type, Hall measurements).", "Measured on SiC (4H, P63mc): hole mass 0.66 m_e (in the basal plane).", "Measured on SiC (6H, P63mc): hole mass 1.85 m_e (along c).", "Measured on SiC (phase not stated): hole mass 1 m_e.", "Measured on SiC (6H, P63mc): hole mass 0.66 m_e (in the basal plane).", "Measured on SiC (6H, P63mc): hole mass 1.85 m_e (along c, 298 K).", "Measured on SiC (4H, P63mc): hole mass 1 m_e (300 K).", "Measured on SiC (4H, P63mc): hole mass 0.66 m_e (in the basal plane, 298 K)."], "ground_state": {"method": "r²SCAN", "program": "our DFT code", "energy_above_hull_meV_per_atom": 0, "magnetic_order": "none"}, "notes_on_the_results": {"notes": ["Electrons, whose edge lies at M: 0.35 mₑ in the ab plane and 89 along c, with a harmonic mean of 0.53. Their density-of-states mass, with all bands and valleys, is 1.05 mₑ. At the edge's own wavevector, the next band lies 0.12 eV higher. Among the states within 0.1 eV of the edge, that vertical distance falls to about 0.10 eV.", "Two bands meet at the valence top.", "The remaining notes are on the crystal's structure and ground state.", "Another structure of this formula is level with the crystal within the error of its estimate. The estimate rests on a stored DFT result in VASP's r²SCAN, shifted by a fit to the scale of our DFT code's r²SCAN. Only the shift depends on a structure that a learned potential relaxed."]}, "run_times": {"this_property": ["Our DFT code, r²SCAN single point with band energies, 6 runs (36 atoms, 64 k-points): from 11 s (bands at 21 k-points) to 52 s (bands at 320 k-points) on 16 vCPUs (AMD EPYC), summing to 3.1 min.", "BoltzTraP2, band interpolation and Boltzmann transport (36 atoms, 23 bands, 250 irreducible k-points): 17 s on 4 vCPUs (AMD EPYC).", "Together these used 51 vCPU-minutes."]}}